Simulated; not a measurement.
{"formula": "Tl2MnF4", "space_group": "I4/mmm", "property": "magnetic ground state among collinear orders", "method": {"name": "r²SCAN+U (U = 1.7 eV on Mn)", "program": "dft", "known_error": "On oxides and halides with a U in our tests, it told rightly whether a magnet has a net moment or is an antiferromagnet in 158 of 184, missed measured ordered moments by 0.3 μB on average, and gave an order to 10 of 11 that really have none. Its competing phases and elements may have used any of our builds. Put on one zero, their energies agreed within 0.13 meV per atom in nine of ten, but about one magnetic run in fifty ended in another state."}, "notes": ["The moments are spins alone, and a site's is that within a sphere whose radius is about 0.4 of its atom's shortest bond.", "The values with spin–orbit coupling rest on a further run, with no atom moved and the spins started along c. All the others leave it out.", "In our tests on five chlorides and bromides, the gap in r²SCAN with a U was up to 1.5 eV too narrow. We have tested no fluoride, whose gap may be several eV too narrow.", "With spin–orbit coupling a gap in r²SCAN+U is usually too narrow, so it needn't be nearer the real one than the gap without."], "caution": "Some of these results are doubtful; see the notes after them.", "values": {"magnetic_order": "antiferromagnetic", "kind_of_order_is_decided_in_this_method": true, "net_moment_μB_per_formula_unit": 0.0, "site_moments_μB": {"Mn": [4.23, -4.23]}, "with_spin_orbit": {"sizes_of_spin_moments_μB": {"Mn": 4.23}}, "without_it_on_the_same_k_points": {"sizes_of_spin_moments_μB": {"Mn": 4.23}}, "list_of_orders": [{"order": "the ground state's order (spins opposed in all of the Mn–Mn pairs at 4.21 Å and half at 7.55 Å)", "energy_meV_per_magnetic_atom": -18.8}, {"order": "spins opposed in half of the Mn–Mn pairs at 4.21 Å and half at 7.55 Å", "energy_meV_per_magnetic_atom": -10.0}, {"order": "parallel spins", "energy_meV_per_magnetic_atom": 0}, {"order": "spins opposed in none of the Mn–Mn pairs at 4.21 Å and all at 7.55 Å", "energy_meV_per_magnetic_atom": 0.1}]}, "structure": {"cell": {"a": 4.211, "c": 13.863}, "sites": [["Tl", "4e", 0, 0, 0.35], ["Mn", "2a", 0, 0, 0], ["F", "4c", 0, 0.5, 0], ["F", "4e", 0, 0, 0.1521]], "relaxed_in": "r²SCAN+U (U = 1.7 eV on Mn)", "starting_structure": "a guess, made by putting other elements into another crystal's structure, and relaxing or resizing it with learned potentials"}, "ground_state": {"method": "r²SCAN+U", "program": "dft", "energy_above_hull_meV_per_atom": 18}, "notes_on_the_results": {"notes": ["By their coarse meshes of k-points, the list's energies can be several meV off.", "Spins are opposed in all of the Mn–Mn pairs at 4.21 Å and in none at 5.95 Å. The spins form alternating (110) layers, 3.0 Å apart. The pairs that F bridges at over 140° are Mn–F–Mn at 4.21 Å (180°), all opposed.", "This is the lowest state found from four collinear starts. The list's distances and energies, per Mn, are from rougher runs with fewer k-points, on the structure relaxed from parallel spins. With the two compared states relaxed and with the full k-points, this state lies 18.9 meV per Mn below parallel spins."]}}